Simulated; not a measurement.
{"formula": "AcSnRuO6", "space_group": "P-31c", "property": "magnetocrystalline anisotropy and orbital moments", "method": {"name": "r²SCAN with spin–orbit coupling, in the projected form, by second variation", "program": "dft", "known_error": "On insulators with first-row d³ or high-spin d⁵ ions in our tests, it missed the measured anisotropy by up to 0.35 meV per magnetic atom. On eight of those in the DFT code, second variation missed by up to 0.13 meV, which was half of that crystal's measured value, and gave the wrong sign for one with a tiny anisotropy. r²SCAN has no unique form for spins that can tilt. On 60 random magnets with small cells, in the DFT code but with older PAW data and coarser k-meshes, the spin–orbit part in its multicollinear form, which we trust less, differed from the projected form's by a median of 21%, and had the other sign for 6. In the projected form, second variation came within 10% of self-consistent runs for 56 of the 58 of those that had both."}, "notes": ["These values belong to the calculated collinear order, which may well not be the real one, and another order would have others.", "With so heavy an element, second variation can be a third off a self-consistent result.", "With 4d and 5d ions we have set three insulators against measurements, whose sizes are uncertain by a factor of two or three. For SrRu₂O₆ and NaOsO₃ r²SCAN gave the measured easy axis, but a smaller size, by up to about five times, or fifteen with canting left out. For (NH₄)₂ReF₆, with rubidium standing in for its ammonium, it gave about twice the size that a powder's susceptibility suggests, and the other sign.", "The anisotropy is for 0 K, and includes the dipolar energy. We haven't tested the orbital moments against measurements.", "The remaining notes are on the crystal's structure and ground state.", "The magnetic orders were compared without spin–orbit coupling, which is strong on Ru, and can change which is lowest.", "r²SCAN can choose the wrong magnetic order, or give one to a crystal that really has none."], "caution": "The crystal's structure or ground state is in some doubt; see the notes after the results.", "values": {"anisotropy_constant_MJ_per_m3": 0.21, "anisotropy_energy_meV_per_magnetic_atom": 0.17, "easy_axis": "[−0.15 0 1]", "hard_axis": "[120]", "direction_is_clear_of_the_known_error": false, "orbital_moments_μB": {"spins along [−0.15 0 1]": {"Ru": -0.019, "O": 0.004}, "spins along [1 0 0.04]": {"Ru": -0.016, "O": 0.003}}}, "structure": {"cell": {"a": 5.326, "c": 10.699}, "sites": [["Ac", "2b", 0, 0, 0], ["Sn", "2c", "1/3", "2/3", 0.25], ["Ru", "2d", "2/3", "1/3", 0.25], ["O", "12i", 0.0153, 0.3817, 0.6464]], "relaxed_in": "r²SCAN", "starting_structure": "a calculated one from the Alexandria database"}, "ground_state": {"method": "r²SCAN", "program": "dft", "energy_above_hull_meV_per_atom": 0, "magnetic_order": "antiferromagnetic"}, "notes_on_the_results": {"notes": ["In the calculated order, spins are opposed in 2/3 of the Ru–Ru pairs at 5.33 Å and in 1/3 at 6.17 Å. The real crystal's pattern can be another.", "Spin–orbit coupling is added to the collinear state by second variation. In r²SCAN the spin moments within atomic spheres are Ru ±1.60, O ±0.10 μB. Without spin–orbit coupling, and on a rough k-mesh, the gap is about 1.4 eV.", "The easiest direction comes out as [−0.15 0 1]. Spins along [1 0 0.04] cost 0.169 meV per magnetic atom more, and along [120], the hardest, 0.188. The barrier between the first two is K = 0.206 MJ/m³. In our tests on insulators semilocal functionals have missed by as much as this K, so which direction is easiest is in some doubt. The order has less symmetry than the crystal, and this is for the domain whose spins are reversed by the shortest step along [110] and kept by that along a.", "In meV per magnetic atom, the energy along [1 0 0.04] less that along [−0.15 0 1] is made of +0.171 from spin–orbit coupling in second variation and −0.002 from the dipolar fields between the atoms (without a sample's shape). Half the change in each element's spin–orbit energy is Ac −0.171, Sn +0.068, Ru +0.239, O +0.041. That splits what two elements cause together equally between them, and would add up to the first part if second order were exact.", "Orbital moments are means over a site's atoms, projected on orthogonalised (Löwdin) atomic orbitals, in second variation, and positive where parallel to the atom's spin.", "The dipolar part is summed over the spin density of the run without spin–orbit coupling. It leaves out each atom's field on itself, taking an atom to be all the points that lie nearest to it. With touching spheres as the atoms, it would be −0.001 meV per magnetic atom, in place of −0.002.", "In its projected form, r²SCAN sees the spin density only along the direction that is being tested, so a tilt of the spins away from that direction has no exchange field.", "The finest k-mesh has 192 points, with a smearing of 0.05 eV. The directions are compared by their free energies at that smearing. The PAW data and the cutoff, of 594 eV, are the defaults of the DFT code.", "The remaining notes are on the crystal's structure and ground state.", "Without a U, the gap in r²SCAN of a compound with moments on an open d shell can be several times too narrow."]}, "run_times": {"this_property": ["r²SCAN single point (36 atoms, 24 k-points, spin-polarised): 18 s on 8 vCPUs (Intel Xeon).", "NumPy and SciPy, dipolar sum over the spin density: 16 s on 8 vCPUs (Intel Xeon).", "r²SCAN single point with force-theorem magnetic anisotropy, continued from the converged state, 2 runs (36 atoms, 24 k-points, spin-polarised): 2.4 min and 18 min (192-point k-mesh for the non-self-consistent bands) on 8 vCPUs (Intel Xeon).", "Together these used 2.9 vCPU-hours."]}}